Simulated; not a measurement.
{"series": "W in place of Ni at the interfaces of NiAl (CsCl type)", "what_changes": "the other material or the faces that meet", "about": "These values are gathered from the members' own records, and the series may have further members that aren't given here. A pair of members is compared in the methods that have both. The methods disagree on it if two put it in opposite orders, each by more than any stated margin, and it's otherwise too close to tell if one is within that margin. Signs are counted likewise. A percentage is null where the mean size is within the margin. Agreement between methods doesn't show that they're right.", "quantities": [{"quantity": "segregation energy, in eV: the guest's lowest form at the interface less its lowest in the bulk, so negative where it's bound", "methods_and_checks": [{"for": ["coincidence interface of NiAl(110) with two sheets of graphene"], "about": "r²SCAN+rVV10 relaxations, from a learned potential's search, with the other methods as single points on those structures, scaled to their own lattices. They're at 0 K, with one guest in a small periodic cell. A guest is kept to its named sort of site, in the bulk too, though it may prefer another. In our tests on 6 cases at interfaces, twice the area moved the lowest segregation energy by 0.04 eV on average (8% of the mean size, and at most 0.11 eV), and the change in the work of separation by 0.07 eV on average (8% of the mean size, and at most 0.18 eV). Harder searches on other potentials found a form over 0.05 eV lower, in the bulk or at the interface, in none of 20 random cases, and on the faces in 4 of 20. None of those tests had a compound wire or SiO2. The perfect crystal's energy, from which a segregation energy counts, is corrected to a cell of 432 sites, by r²SCAN's change there, in every method. Too few measurements could be compared to pass or fail our segregation energies at interfaces. Against the only one, a loosely measured enthalpy at Al's interface with Al₂O₃, r²SCAN bound the guest too weakly, by 57% of the measured size."}, {"for": ["coincidence interface of NiAl(110) with Ru(0001)", "coincidence interface of NiAl(110) with bcc Ta(110)", "coincidence interface of NiAl(110) with N-terminated wurtzite AlN(000-1)", "coincidence interface of NiAl(110) with O-terminated α-quartz SiO2(0001)"], "about": "r²SCAN relaxations, from a learned potential's search, with the other methods as single points on those structures, scaled to their own lattices. They're at 0 K, with one guest in a small periodic cell. A guest is kept to its named sort of site, in the bulk too, though it may prefer another. In our tests on 6 cases at interfaces, twice the area moved the lowest segregation energy by 0.04 eV on average (8% of the mean size, and at most 0.11 eV), and the change in the work of separation by 0.07 eV on average (8% of the mean size, and at most 0.18 eV). Harder searches on other potentials found a form over 0.05 eV lower, in the bulk or at the interface, in none of 20 random cases, and on the faces in 4 of 20. None of those tests had a compound wire or SiO2. The perfect crystal's energy, from which a segregation energy counts, is corrected to a cell of 432 sites, by r²SCAN's change there, in every method. Too few measurements could be compared to pass or fail our segregation energies at interfaces. Against the only one, a loosely measured enthalpy at Al's interface with Al₂O₃, r²SCAN bound the guest too weakly, by 57% of the measured size."}], "members": [{"member": "coincidence interface of NiAl(110) with two sheets of graphene", "r²SCAN+rVV10": -0.14, "rev-vdW-DF2": -0.04, "RPBE+D4": -0.14}, {"member": "coincidence interface of NiAl(110) with Ru(0001)", "r²SCAN": -0.95, "PBEsol": -0.93, "RPBE": -0.83}, {"member": "coincidence interface of NiAl(110) with bcc Ta(110)", "r²SCAN": -0.86, "PBEsol": -0.89, "RPBE": -0.75}, {"member": "coincidence interface of NiAl(110) with N-terminated wurtzite AlN(000-1)", "note": "The clean interface already has Ni on a site of the crystal's Al (2.8 Å from the plane). Sites here are named by their atoms in the clean cell. So a guest or vacancy in such an atom's place is really on the other sublattice, and its binding includes that antisite's removal, while the other element in its place restores the crystal's order.", "r²SCAN": -1.12, "PBEsol": -1.06, "RPBE": -0.95}, {"member": "coincidence interface of NiAl(110) with O-terminated α-quartz SiO2(0001)", "note": "The clean interface already has Ni on sites of the crystal's Al (1.3 to 1.6 Å from the plane). Sites here are named by their atoms in the clean cell. So a guest or vacancy in such an atom's place is really on the other sublattice, and its binding includes that antisite's removal, while the other element in its place restores the crystal's order.", "r²SCAN": -1.34, "PBEsol": -1.17, "RPBE": -1.1}], "agreement": {"margin": 0.05, "all methods": {"on_each_member's_sign": {"agree": 4, "disagree": 0, "too_close_to_tell": 1}, "on_each_pair's_order": {"agree": 5, "disagree": 0, "too_close_to_tell": 1}}, "PBEsol against r²SCAN": {"on_each_member's_sign": {"agree": 4, "disagree": 0}, "on_each_pair's_order": {"agree": 5, "disagree": 0, "too_close_to_tell": 1}, "mean_difference": 0.055, "mean_absolute_difference_as_percent_of_the_mean_size": 6.6, "mean_absolute_difference_in_changes_between_members_as_percent_of_their_mean_size": 39.8}, "RPBE against r²SCAN": {"on_each_member's_sign": {"agree": 4, "disagree": 0}, "on_each_pair's_order": {"agree": 6, "disagree": 0}, "mean_difference": 0.16, "mean_absolute_difference_as_percent_of_the_mean_size": 15.0, "mean_absolute_difference_in_changes_between_members_as_percent_of_their_mean_size": 27.3}}}, {"quantity": "change in the ideal work of separation, in eV for each guest, when the interface is parted into two free faces, with the guest on the face of the wire", "methods_and_checks": [{"for": ["coincidence interface of NiAl(110) with two sheets of graphene"], "about": "r²SCAN+rVV10 relaxations, from a learned potential's search, with the other methods as single points on those structures, scaled to their own lattices. They're at 0 K, with one guest in a small periodic cell. A guest is kept to its named sort of site, in the bulk too, though it may prefer another. In our tests on 6 cases at interfaces, twice the area moved the lowest segregation energy by 0.04 eV on average (8% of the mean size, and at most 0.11 eV), and the change in the work of separation by 0.07 eV on average (8% of the mean size, and at most 0.18 eV). Harder searches on other potentials found a form over 0.05 eV lower, in the bulk or at the interface, in none of 20 random cases, and on the faces in 4 of 20. None of those tests had a compound wire or SiO2. This sort missed its lab check, of the sign of a guest's effect on adhesion. With the guest in the lowest form that counted on either face, r²SCAN (in some cases r²SCAN+rVV10) had the right sign in 12 of 13 cases where it lowers a measured adhesion, and in 6 of 11 where it raises one (3 of 11 before we found values on oxides' faces unsound, and stopped counting them). With the guest kept on the wire's face those were 9 of 13 and 9 of 11. Most of the measurements are loose, and a bare face can be far more reactive than a real one."}, {"for": ["coincidence interface of NiAl(110) with Ru(0001)", "coincidence interface of NiAl(110) with bcc Ta(110)", "coincidence interface of NiAl(110) with N-terminated wurtzite AlN(000-1)", "coincidence interface of NiAl(110) with O-terminated α-quartz SiO2(0001)"], "about": "r²SCAN relaxations, from a learned potential's search, with the other methods as single points on those structures, scaled to their own lattices. They're at 0 K, with one guest in a small periodic cell. A guest is kept to its named sort of site, in the bulk too, though it may prefer another. In our tests on 6 cases at interfaces, twice the area moved the lowest segregation energy by 0.04 eV on average (8% of the mean size, and at most 0.11 eV), and the change in the work of separation by 0.07 eV on average (8% of the mean size, and at most 0.18 eV). Harder searches on other potentials found a form over 0.05 eV lower, in the bulk or at the interface, in none of 20 random cases, and on the faces in 4 of 20. None of those tests had a compound wire or SiO2. This sort missed its lab check, of the sign of a guest's effect on adhesion. With the guest in the lowest form that counted on either face, r²SCAN (in some cases r²SCAN+rVV10) had the right sign in 12 of 13 cases where it lowers a measured adhesion, and in 6 of 11 where it raises one (3 of 11 before we found values on oxides' faces unsound, and stopped counting them). With the guest kept on the wire's face those were 9 of 13 and 9 of 11. Most of the measurements are loose, and a bare face can be far more reactive than a real one."}], "members": [{"member": "coincidence interface of NiAl(110) with two sheets of graphene", "r²SCAN+rVV10": 0.06, "rev-vdW-DF2": 0.05, "RPBE+D4": 0.17}, {"member": "coincidence interface of NiAl(110) with Ru(0001)", "note": "The clean NiAl parts more easily within itself, so this isn't where the joint would break, and its own atoms may also gain by staying on the other face.", "r²SCAN": 0.85, "PBEsol": 0.89, "RPBE": 0.85}, {"member": "coincidence interface of NiAl(110) with bcc Ta(110)", "note": "The clean NiAl parts more easily within itself, so this isn't where the joint would break, and its own atoms may also gain by staying on the other face.", "r²SCAN": 0.76, "PBEsol": 0.85, "RPBE": 0.76}, {"member": "coincidence interface of NiAl(110) with N-terminated wurtzite AlN(000-1)", "note": "In r²SCAN, PBEsol and RPBE, on the faces, the cell without the guest is magnetic, and the guest can change its moments. The clean NiAl parts more easily within itself, so this isn't where the joint would break, and its own atoms may also gain by staying on the other face. The clean interface already has Ni on a site of the crystal's Al (2.8 Å from the plane). Sites here are named by their atoms in the clean cell. So a guest or vacancy in such an atom's place is really on the other sublattice, and its binding includes that antisite's removal, while the other element in its place restores the crystal's order.", "r²SCAN": -0.49, "PBEsol": -0.46, "RPBE": -0.34}, {"member": "coincidence interface of NiAl(110) with O-terminated α-quartz SiO2(0001)", "note": "In r²SCAN, PBEsol and RPBE, on the faces, the cell without the guest is magnetic, and the guest can change its moments. The clean NiAl parts more easily within itself, so this isn't where the joint would break, and its own atoms may also gain by staying on the other face. So its faces are metastable, and the value of a guest that disturbs them is unsure by up to about 1.0 eV. The bare oxygen-rich face is far more reactive than a real one, and the lowest way of pairing its oxygens wasn't searched for. The clean interface already has Ni on sites of the crystal's Al (1.3 to 1.6 Å from the plane). Sites here are named by their atoms in the clean cell. So a guest or vacancy in such an atom's place is really on the other sublattice, and its binding includes that antisite's removal, while the other element in its place restores the crystal's order.", "r²SCAN": 0.1, "PBEsol": 0.03, "RPBE": 0.25}], "agreement": {"margin": 0.05, "all methods": {"on_each_member's_sign": {"agree": 3, "disagree": 0, "too_close_to_tell": 2}, "on_each_pair's_order": {"agree": 5, "disagree": 0, "too_close_to_tell": 1}}, "PBEsol against r²SCAN": {"on_each_member's_sign": {"agree": 3, "disagree": 0, "too_close_to_tell": 1}, "on_each_pair's_order": {"agree": 5, "disagree": 0, "too_close_to_tell": 1}, "mean_difference": 0.0225, "mean_absolute_difference_as_percent_of_the_mean_size": 10.5, "mean_absolute_difference_in_changes_between_members_as_percent_of_their_mean_size": 10.5}, "RPBE against r²SCAN": {"on_each_member's_sign": {"agree": 4, "disagree": 0}, "on_each_pair's_order": {"agree": 6, "disagree": 0}, "mean_difference": 0.075, "mean_absolute_difference_as_percent_of_the_mean_size": 13.6, "mean_absolute_difference_in_changes_between_members_as_percent_of_their_mean_size": 12.8}}}, {"quantity": "change in the ideal work of separation, in eV for each guest, when the interface is parted into two free faces, with the guest on the face of the other material", "methods_and_checks": ["r²SCAN relaxations, from a learned potential's search, with the other methods as single points on those structures, scaled to their own lattices. They're at 0 K, with one guest in a small periodic cell. A guest is kept to its named sort of site, in the bulk too, though it may prefer another. In our tests on 6 cases at interfaces, twice the area moved the lowest segregation energy by 0.04 eV on average (8% of the mean size, and at most 0.11 eV), and the change in the work of separation by 0.07 eV on average (8% of the mean size, and at most 0.18 eV). Harder searches on other potentials found a form over 0.05 eV lower, in the bulk or at the interface, in none of 20 random cases, and on the faces in 4 of 20. None of those tests had a compound wire or SiO2. This sort missed its lab check, of the sign of a guest's effect on adhesion. With the guest in the lowest form that counted on either face, r²SCAN (in some cases r²SCAN+rVV10) had the right sign in 12 of 13 cases where it lowers a measured adhesion, and in 6 of 11 where it raises one (3 of 11 before we found values on oxides' faces unsound, and stopped counting them). With the guest kept on the wire's face those were 9 of 13 and 9 of 11. Most of the measurements are loose, and a bare face can be far more reactive than a real one."], "members": [{"member": "coincidence interface of NiAl(110) with Ru(0001)", "note": "The clean NiAl parts more easily within itself, so this isn't where the joint would break, and its own atoms may also gain by staying on the other face.", "r²SCAN": 1.16, "PBEsol": 1.2, "RPBE": 1.15}, {"member": "coincidence interface of NiAl(110) with bcc Ta(110)", "note": "The clean NiAl parts more easily within itself, so this isn't where the joint would break, and its own atoms may also gain by staying on the other face.", "r²SCAN": 1.26, "PBEsol": 1.46, "RPBE": 1.2}], "agreement": {"margin": 0.05, "all methods": {"on_each_member's_sign": {"agree": 2, "disagree": 0}, "on_each_pair's_order": {"agree": 0, "disagree": 0, "too_close_to_tell": 1}}, "PBEsol against r²SCAN": {"on_each_member's_sign": {"agree": 2, "disagree": 0}, "on_each_pair's_order": {"agree": 1, "disagree": 0}, "mean_difference": 0.12, "mean_absolute_difference_as_percent_of_the_mean_size": 9.9, "mean_absolute_difference_in_changes_between_members_as_percent_of_their_mean_size": 160.0}, "RPBE against r²SCAN": {"on_each_member's_sign": {"agree": 2, "disagree": 0}, "on_each_pair's_order": {"agree": 0, "disagree": 0, "too_close_to_tell": 1}, "mean_difference": -0.035, "mean_absolute_difference_as_percent_of_the_mean_size": 2.9, "mean_absolute_difference_in_changes_between_members_as_percent_of_their_mean_size": 50.0}}}]}